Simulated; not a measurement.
{"fragment": "N2", "formula": "N2", "covered_by": "Si*, 18 in the cell, or 14.5 a nm²", "face": "tetragonal WSi₂(112)", "about": "Part of a network of reactions for the thermal atomic layer deposition of WSi2 on itself. The slab was cut from the crystal at rev-vdW-DF2's lattice (a = 3.226, c = 7.858 Å), and is 8.4 Å thick, with its lowest 57% of atoms held and Si outermost. In rev-vdW-DF2 it had the lowest surface energy of 19 endings of 9 low-index faces that aren't polar, each in its smallest cell, at chemical potentials midway between those of the film's equilibria with its two neighbouring solids. In rev-vdW-DF2's tests of this slab with Cl, CO and an adatom, a finer k-mesh than the energies' moved an energy of adsorption by up to 0.005 eV (0.3%), a wider cell (where the site was the same) by 0.04 eV (2.4%), and more held layers by 0.09 eV (5.5%), where the percentages are of those energies' mean size. Its outer atoms shift off their symmetric places, in patterns that lie within 0.02 eV a cell of one another. The film is taken to be this form of the crystal, though it may grow in another, or be amorphous.", "method": "Plane-wave PAW DFT in our DFT code. rev-vdW-DF2 made the structures and vibrations, from starts that learned potentials proposed, and r²SCAN+rVV10, optB88-vdW and RPBE are single points on those structures. optB88-vdW is close kin to rev-vdW-DF2, so their agreement shows little. RPBE has no dispersion, so it binds large fragments too weakly, to the slab and to each other. A star marks what is adsorbed. Energies are electronic, with no zero-point energy unless they say so. PET-MAD ran with D3 dispersion. The slab is W24Si60, with its lowest 48 atoms held, in a cell of 1.24 nm² by 27.5 Å, with a dipole correction. Its k-mesh is 2×2 shifted for structures and 3×3 for energies, which are extrapolated from a Gaussian smearing of 0.2 eV. Each energy had a search for lower electronic states. rev-vdW-DF2's also tested for a magnet, and the other methods have spin only where it found one. In a bond or a structure the slab's atoms are marked (s) and the layer's (l), and z is from the slab's highest atom under the layer alone. Atoms count as bonded within 1.22 times the sum of their covalent radii plus 0.1 Å, and hollows of different stacking aren't told apart. Wavenumbers are with the slab held still, so by the reduced mass the stretch of a bond to one of its atoms is too low, by up to about half where that atom is much the lighter. The layer is held still too, so the stretch of a heavy atom's bond to one of its light atoms can be several times too low. The layer serves as the surface. Its atoms stay near their places in the lowest arrangement found in which all touch the slab, and none of the slab's moves by over about 1.8 Å. Each energy is taken against that layer alone. Whatever the equation names is added to the whole layer. Whether such a layer would form, or last at a process's temperature, isn't tested here.", "the_layer_alone_in_rev-vdW-DF2": {"copies_by_their_bonds": {"Si to 1 Si": 7, "Si to 2 Si and 1 W": 6, "Si to 2 Si": 2, "Si to 1 Si and 1 W": 1, "Si to 3 Si and 1 W": 1, "Si to 3 Si": 1}, "contacts_of_bonding_length_between_copies": {"Si–Si": 27}, "it_rebuilds_the_face": "It moves atoms of the slab by up to about 1.4 Å."}, "known_errors": ["Against 9 binding energies of H, O and small molecules on Ru, Rh and Ir, derived from measurements, the mean absolute error was 0.33 eV (29% of the mean size) in rev-vdW-DF2, 0.49 (43%) in r²SCAN+rVV10, 0.33 (29%) in optB88-vdW and 0.29 (25%) in RPBE. In rev-vdW-DF2, all of them were too strong. RPBE's error is mostly that of NH₃ and two alkanes, which it binds too weakly or not at all. In rev-vdW-DF2, 7 differences between them of over 0.2 eV (0.61 on average) were 25% off, and 100% had the right sign. So rev-vdW-DF2 missed our pass mark (0.2 eV and 25%, with differences under 50% off and 85% right in sign). Trends between faces are barely tested. No measured case had a halogen, a precursor or a large ligand, or was on Mo or a compound.", "That check is of clean faces. Among spectators only two values were checked, water's binding among O on Ru and CO's barrier to burning among O on Rh (with 0.44 of a layer, against the measured 0.5), and the mean absolute error was 0.18 eV (20% of the mean size) in rev-vdW-DF2, 0.33 (37%) in r²SCAN+rVV10, 0.18 (21%) in optB88-vdW and 0.27 (30%) in RPBE. These are too few for a pass.", "A lower arrangement may exist. A fragment that is no step's reactant has seldom had such a start.", "Of 161 random states and tops on covered faces, a search twice as long from another seed found one lower by over 0.1 eV for 29 (18%), by 1.12 eV at most, and only a higher one for 25. It found one for 1 of the 2 that had none.", "In 14 random cases with no spin in the narrower cells, VASP's r²SCAN+rVV10 gave the saddles' heights over their two ends within 0.008 eV of this program's on average (1.0% of their mean size), and 0.04 eV at worst."], "search": "The learned potential PET-MAD relaxed 40 starts, and then 16 changes to the lowest. Another learned potential relaxed the lowest again, with more starts. DFT relaxed 5 of the proposed structures.", "reaction": "N2(g) → N2*", "its_energy_eV": {"clean": {"rev-vdW-DF2": -0.13, "r²SCAN+rVV10": -0.13, "optB88-vdW": -0.16, "RPBE": 0.06}}, "in_rev-vdW-DF2": {"bonded": "no bond to the slab", "bonded_on_the_clean_face": "no bond to the slab", "bonds_to_the_slab_Å": "none, and the nearest contact is 3.55 Å", "own_bonds_Å": {"N1–N2": 1.1}, "bader_charge_e": -0.03, "bader_charges_e": {"N1": -0.0, "N2": -0.03}, "work_function_eV": {"the_layer_alone": 4.77, "with_it": 4.81}, "wavenumbers_cm-1": "11 31 45 51 61 2336", "structure_Å": "N1 0.00 0.00 4.80; N2 0.81 0.53 4.27"}, "doubts": ["Some of these results are doubtful; see the notes after them."], "notes_on_the_results": {"doubts": ["N2* moves distant atoms of the slab or the layer by up to 0.45 Å, so its energy may include a change of the face itself.", "In rev-vdW-DF2 3 of 5 starts of N2* didn't stay as they were. The lowest of those moved an atom of the surface by 1.7 Å, 0.30 eV above the given state."]}, "run_times": ["a search for a fragment's layers with the learned potential PET-MAD (113 atoms): 3,032 s on 16 vCPUs (AMD EPYC).", "anneals by molecular dynamics, and relaxations with a learned potential, and not DFT (102 atoms): 103 s on one shared H100.", "relaxations with a learned potential, and not DFT, 2 runs (102 to 104 atoms): 2 to 9 s each on one shared H100.", "rev-vdW-DF2 relaxation of a slab in our DFT code, 10 runs (102 to 104 atoms): 54 to 317 s each on 16 vCPUs (AMD EPYC).", "rev-vdW-DF2 single point on a slab in our DFT code, with a search for lower electronic states, 4 runs (102 to 104 atoms): 28 to 350 s each on 16 vCPUs (AMD EPYC).", "a search for a fragment's poses with the learned potential PET-MAD (104 atoms): 304 s on 16 vCPUs (Intel Xeon).", "r²SCAN+rVV10 single point on a slab in our DFT code, with a search for lower electronic states, 2 runs (102 to 104 atoms): 137 to 154 s each on 16 vCPUs (AMD EPYC).", "optB88-vdW single point on a slab in our DFT code, with a search for lower electronic states, 2 runs (102 to 104 atoms): 45 to 54 s each on 16 vCPUs (AMD EPYC, Intel Xeon).", "RPBE single point on a slab in our DFT code, with a search for lower electronic states, 2 runs (102 to 104 atoms): 51 to 61 s each on 16 vCPUs (AMD EPYC, Intel Xeon).", "rev-vdW-DF2 force constants of an adsorbate by finite differences in our DFT code (104 atoms): 219 s on 16 vCPUs (AMD EPYC)."]}